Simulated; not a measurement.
{"material": "amorphous SiO₂/largely crystalline HfO₂ with an oxide layer of 75% Ta and 25% B", "family": "dipole layers between amorphous silica and largely crystalline hafnia", "design": {"dopant": "Ta", "codopant": "B", "share": 25}, "added_cations_1e14_per_cm2": {"B": 1.81, "Ta": 5.44}, "method": "Learned potentials made this structure. NEP89 quenched the two films, and PET-MAD relaxed them, and then, with every mass set to 25 u, melted the middle of the stack at 5000 K, held it at 3200 K for 4.5 ps, cooled it to 1400 K in 9 ps and then to 100 K, and relaxed it. r²SCAN at 500 eV (PAW, Γ point, dipole correction) then relaxed it for up to 12 steps, towards 0.12 eV/Å. Atoms tagged 0 stayed where the potentials put them, and those tagged 2 moved as one body. The undoped stacks' and crystalline oxides' values were calculated beforehand in the DFT code, with the same PAW files. A threshold shift is the vacuum step of a blank, which is the same stack with a layer of HfO₂, less this stack's.", "check_against_measurements": "This method missed its check: for six elements, differences between mean shifts were 0.32 V off, where 0.25 was allowed and predicting no change gives 0.44. That supports a large change's direction, and not its size. The other quantities are unchecked.", "limits": "There is no silicon channel, gate metal or fixed charge, and the layer was put at the interface by hand. The potentials have no explicit long-range electrostatics. PET-MAD's energies favour large dipoles more than r²SCAN's do, so it probably exaggerates differences between layers. The slab's free faces can set its gap. The melt's height is fixed by an assumed volume for each oxide, which the added thickness mostly repeats.", "note": "This is one small glass. Its step scatters from glass to glass by 0.6 to 1.2 V, depending on the layer, so only the mean of many is a prediction. A state's shares are as the DFT code divides it among the atoms, and another division would give other shares.", "zero_of_the_shifts": "The blank only adds HfO₂ to HfO₂, which should shift nothing, yet its vacuum step lies 0.26 ± 0.05 V from that of the stack with no layer, for an unknown cause. So the zero of these shifts is unsure by about that much, and those from the blank were mostly more negative than the measured ones. This layer's mean shift is negative from the blank and positive from the stack with no layer, so the calculation doesn't show which way it moves a threshold.", "threshold_shift_of_all_cells_V": {"mean": -0.189, "standard_error": 0.071, "cells": 127, "mean_from_the_stack_with_no_layer": 0.075}, "r2SCAN": {"vacuum_step_hafnia_less_silica_eV": -1.97, "slab_gap_eV": 4.202, "highest_filled_state_shares": {"Si": 0.02, "O": 0.96, "Hf": 0.0, "Ta": 0.02, "B": 0.0}, "lowest_empty_state_shares": {"Si": 0.0, "O": 0.4, "Hf": 0.6, "Ta": 0.0, "B": 0.0}, "threshold_shift_V": -0.432, "largest_force_left_eV_per_angstrom": 0.078, "dopants": {"B": {"effective_coordination_number": 2.95, "oxygen_bond_angstrom": 1.362, "share_of_its_oxygens_on_Si": 0.17, "share_of_its_oxygens_on_Hf": 0.17}, "Ta": {"effective_coordination_number": 4.77, "oxygen_bond_angstrom": 1.916, "share_of_its_oxygens_on_Si": 0.3, "share_of_its_oxygens_on_Hf": 0.26}}, "Si_O_Si_bridges": 44, "oxygens_on_one_Si": 8, "O_O_bonds": 0}, "structure_from_the_learned_potentials": {"cell_angstrom": [10.5, 10.5, 30.0], "elements": "Si O O O O O Si Si Si O O Si O O O O Si O Si O O Si Si O O O Si O O Si O O Si Si O Si O Si O O Si Si Si O O O O O Si O O O O O O O O O Si O O O Si O Si O Si O O O Si O Hf Hf Hf O O O O O O O O O O O O Hf Hf Hf O O Hf Hf Hf O Hf Hf O Hf Hf O O O O O Hf O O O Hf Hf O Hf O O O Hf O Hf O O O O O O O O Hf O O O O O O Hf Hf Hf O Hf O O O O O O O O O O O O Ta O O O O B O Ta O Ta O Ta B O O Ta Ta O", "tags": "11100010111010010101100000010100011110001100100101010010101101101001010122221122211221111112112221212121112211112111221221111222221221212221112211111111111111111111111111", "positions_angstrom": [[9.888, 6.678, 10.767], [9.108, 5.386, 10.104], [4.485, 10.27, 10.139], [1.648, 9.165, 5.853], [3.771, 7.743, 5.475], [7.476, 1.032, 6.116], [4.02, 4.255, 12.383], [8.667, 5.42, 8.529], [4.715, 3.321, 14.948], [10.162, 5.269, 14.748], [6.658, 4.14, 10.63], [5.131, 8.196, 6.262], [0.172, 9.04, 12.293], [7.151, 5.95, 8.409], [3.136, 3.356, 7.418], [6.856, 6.832, 11.202], [9.757, 3.975, 6.506], [7.793, 4.933, 12.851], [4.71, 3.02, 7.39], [4.424, 3.041, 11.384], [0.402, 4.266, 11.875], [0.182, 9.459, 6.469], [2.316, 7.725, 6.171], [6.136, 0.165, 8.138], [9.752, 8.157, 6.131], [8.655, 4.036, 7.695], [6.038, 0.501, 6.578], [2.267, 10.01, 11.303], [9.465, 2.635, 5.701], [1.523, 5.022, 10.962], [4.958, 1.707, 6.452], [1.26, 6.576, 5.752], [10.224, 6.617, 6.316], [3.624, 9.205, 10.992], [0.65, 1.026, 12.994], [5.698, 2.844, 10.41], [10.01, 8.303, 14.713], [5.891, 5.716, 7.42], [1.317, 1.88, 8.72], [0.708, 3.971, 7.224], [6.015, 0.067, 9.748], [6.665, 5.326, 11.76], [0.189, 0.71, 8.878], [9.818, 6.382, 7.888], [8.124, 8.622, 12.675], [0.458, 9.828, 8.045], [9.933, 0.17, 5.753], [6.474, 1.428, 10.532], [9.016, 1.282, 6.469], [2.838, 5.182, 11.83], [6.062, 6.858, 6.246], [10.491, 0.439, 10.449], [9.345, 1.273, 8.09], [4.539, 5.926, 8.312], [3.557, 7.813, 10.112], [2.402, 7.455, 7.781], [9.059, 7.971, 10.292], [9.585, 5.311, 5.578], [0.784, 10.45, 11.806], [1.901, 4.257, 9.61], [4.741, 8.423, 7.833], [4.335, 8.807, 12.401], [9.631, 8.208, 13.182], [5.104, 2.772, 8.934], [7.673, 8.24, 11.152], [5.697, 9.625, 5.755], [1.774, 3.389, 8.289], [0.958, 6.488, 10.512], [5.662, 4.224, 6.82], [6.311, 0.757, 17.052], [3.788, 7.325, 8.588], [6.906, 9.368, 10.348], [4.387, 4.413, 24.085], [7.887, 9.666, 24.104], [6.136, 1.749, 22.989], [7.887, 0.634, 22.711], [2.722, 7.211, 20.904], [5.938, 2.343, 14.412], [6.138, 8.371, 24.473], [4.388, 3.16, 22.5], [7.89, 8.415, 22.518], [7.728, 10.04, 18.823], [4.481, 9.996, 18.813], [6.134, 5.56, 24.518], [6.133, 0.314, 24.525], [2.324, 5.61, 14.861], [6.144, 2.283, 20.719], [2.832, 5.963, 19.198], [4.438, 8.675, 20.384], [6.165, 6.277, 18.904], [6.15, 7.323, 20.775], [4.387, 0.633, 22.703], [9.487, 5.999, 19.091], [0.851, 2.921, 20.379], [4.386, 9.667, 24.1], [0.886, 0.634, 22.704], [0.886, 4.414, 24.091], [8.08, 3.202, 20.354], [4.389, 8.412, 22.517], [6.109, 0.76, 19.09], [7.885, 4.413, 24.089], [9.558, 1.319, 16.331], [2.637, 0.317, 24.521], [8.001, 2.008, 18.8], [6.145, 9.882, 20.698], [7.591, 4.901, 19.424], [2.638, 7.003, 22.998], [9.633, 3.121, 24.464], [9.625, 1.935, 20.932], [2.525, 9.71, 20.448], [4.198, 3.209, 20.366], [0.888, 8.434, 20.404], [9.64, 8.373, 24.474], [7.947, 8.744, 20.345], [9.685, 9.317, 17.218], [10.088, 5.187, 17.383], [7.887, 5.888, 22.705], [9.636, 1.752, 22.993], [9.911, 9.718, 19.982], [9.638, 7.004, 22.999], [2.638, 5.562, 24.518], [0.816, 1.594, 18.817], [0.914, 6.897, 19.074], [9.598, 7.272, 20.887], [2.612, 1.845, 20.843], [2.638, 3.121, 24.456], [0.882, 3.161, 22.507], [9.638, 0.316, 24.525], [2.637, 1.75, 22.987], [7.886, 3.161, 22.504], [4.318, 7.33, 18.839], [9.636, 5.561, 24.519], [0.888, 5.886, 22.704], [2.386, 4.326, 20.312], [0.887, 8.412, 22.517], [9.428, 0.559, 18.297], [0.887, 9.668, 24.1], [6.137, 7.004, 22.997], [6.136, 3.119, 24.458], [2.686, 0.497, 18.925], [4.745, 4.887, 19.469], [9.76, 6.66, 12.443], [4.388, 5.886, 22.7], [2.637, 8.374, 24.471], [2.356, 4.886, 17.569], [5.259, 5.278, 12.532], [1.391, 7.126, 16.276], [3.636, 3.563, 13.767], [9.926, 4.351, 20.174], [3.935, 10.026, 15.515], [1.741, 9.602, 17.804], [5.304, 7.083, 14.907], [0.174, 1.626, 14.881], [6.068, 9.905, 14.305], [2.718, 7.984, 14.51], [1.145, 0.02, 15.311], [4.091, 2.24, 15.985], [2.214, 6.916, 15.139], [1.132, 3.062, 15.607], [1.06, 4.884, 16.223], [4.247, 1.955, 18.854], [0.686, 8.984, 16.269], [9.411, 2.761, 13.869], [4.572, 8.697, 14.281], [5.576, 6.023, 15.775], [7.971, 7.37, 18.851], [6.156, 6.283, 16.955], [5.408, 0.806, 15.494], [9.574, 4.488, 13.236], [5.258, 4.736, 15.466]]}, "structure_after_r2SCAN": {"cell_angstrom": [10.5, 10.5, 30.0], "elements": "Si O O O O O Si Si Si O O Si O O O O Si O Si O O Si Si O O O Si O O Si O O Si Si O Si O Si O O Si Si Si O O O O O Si O O O O O O O O O Si O O O Si O Si O Si O O O Si O Hf Hf Hf O O O O O O O O O O O O Hf Hf Hf O O Hf Hf Hf O Hf Hf O Hf Hf O O O O O Hf O O O Hf Hf O Hf O O O Hf O Hf O O O O O O O O Hf O O O O O O Hf Hf Hf O Hf O O O O O O O O O O O O Ta O O O O B O Ta O Ta O Ta B O O Ta Ta O", "tags": "11100010111010010101100000010100011110001100100101010010101101101001010122221122211221111112112221212121112211112111221221111222221221212221112211111111111111111111111111", "positions_angstrom": [[9.918, 6.58, 10.775], [9.133, 5.313, 10.088], [4.569, 10.205, 10.237], [1.648, 9.165, 5.853], [3.771, 7.743, 5.475], [7.476, 1.032, 6.116], [4.062, 4.117, 12.427], [8.667, 5.42, 8.529], [4.844, 3.096, 14.953], [10.282, 5.08, 14.712], [6.679, 4.111, 10.627], [5.131, 8.196, 6.262], [0.226, 8.933, 12.242], [7.151, 5.95, 8.409], [3.136, 3.356, 7.418], [6.871, 6.78, 11.246], [9.757, 3.975, 6.506], [7.807, 4.837, 12.872], [4.71, 3.02, 7.39], [4.484, 2.945, 11.392], [0.39, 4.133, 11.853], [0.182, 9.459, 6.469], [2.316, 7.725, 6.171], [6.136, 0.165, 8.138], [9.752, 8.157, 6.131], [8.655, 4.036, 7.695], [6.038, 0.501, 6.578], [2.294, 9.983, 11.277], [9.465, 2.635, 5.701], [1.544, 4.916, 11.002], [4.958, 1.707, 6.452], [1.26, 6.576, 5.752], [10.224, 6.617, 6.316], [3.644, 9.149, 11.029], [0.64, 0.929, 12.965], [5.74, 2.803, 10.39], [10.081, 8.155, 14.66], [5.891, 5.716, 7.42], [1.317, 1.88, 8.72], [0.708, 3.971, 7.224], [6.069, 0.022, 9.748], [6.68, 5.263, 11.789], [0.189, 0.71, 8.878], [9.818, 6.382, 7.888], [8.185, 8.576, 12.648], [0.458, 9.828, 8.045], [9.933, 0.17, 5.753], [6.539, 1.397, 10.497], [9.016, 1.282, 6.469], [2.832, 5.011, 11.923], [6.062, 6.858, 6.246], [10.493, 0.393, 10.44], [9.345, 1.273, 8.09], [4.539, 5.926, 8.312], [3.569, 7.783, 10.122], [2.402, 7.455, 7.781], [9.092, 7.87, 10.282], [9.585, 5.311, 5.578], [0.795, 10.367, 11.772], [1.95, 4.227, 9.622], [4.741, 8.423, 7.833], [4.257, 8.682, 12.471], [9.682, 8.105, 13.138], [5.104, 2.772, 8.934], [7.716, 8.174, 11.136], [5.697, 9.625, 5.755], [1.774, 3.389, 8.289], [0.997, 6.392, 10.567], [5.662, 4.224, 6.82], [6.406, 0.395, 17.079], [3.788, 7.325, 8.588], [6.976, 9.308, 10.306], [4.527, 3.894, 24.137], [8.027, 9.146, 24.155], [6.277, 1.23, 23.04], [8.027, 0.114, 22.763], [2.858, 6.699, 20.966], [6.075, 2.12, 14.423], [6.279, 7.852, 24.524], [4.528, 2.641, 22.552], [8.031, 7.896, 22.57], [7.896, 9.584, 18.843], [4.658, 9.508, 18.867], [6.275, 5.041, 24.57], [6.274, -0.205, 24.576], [2.469, 5.403, 14.863], [6.282, 1.773, 20.769], [2.968, 5.466, 19.236], [4.576, 8.177, 20.428], [6.299, 5.796, 18.954], [6.275, 6.812, 20.822], [4.527, 0.114, 22.755], [9.618, 5.507, 19.133], [0.994, 2.385, 20.435], [4.527, 9.148, 24.152], [1.027, 0.115, 22.756], [1.027, 3.895, 24.142], [8.223, 2.722, 20.405], [4.53, 7.894, 22.568], [6.271, 0.277, 19.127], [8.026, 3.894, 24.14], [9.627, 1.038, 16.38], [2.777, -0.202, 24.573], [8.119, 1.57, 18.842], [6.309, 9.373, 20.732], [7.73, 4.43, 19.487], [2.779, 6.484, 23.049], [9.774, 2.602, 24.516], [9.753, 1.423, 20.979], [2.622, 9.174, 20.36], [4.339, 2.705, 20.406], [1.006, 7.909, 20.486], [9.78, 7.854, 24.526], [8.106, 8.266, 20.373], [9.962, 9.009, 17.223], [10.191, 4.789, 17.382], [8.028, 5.369, 22.757], [9.776, 1.232, 23.044], [10.048, 9.194, 20.027], [9.779, 6.485, 23.05], [2.779, 5.043, 24.57], [0.958, 1.071, 18.869], [1.052, 6.41, 19.136], [9.727, 6.744, 20.945], [2.768, 1.335, 20.902], [2.778, 2.602, 24.508], [1.023, 2.642, 22.558], [9.778, -0.203, 24.577], [2.777, 1.231, 23.038], [8.027, 2.642, 22.555], [4.446, 6.845, 18.898], [9.777, 5.042, 24.57], [1.029, 5.367, 22.756], [2.512, 3.792, 20.283], [1.028, 7.893, 22.568], [9.57, 0.155, 18.311], [1.027, 9.149, 24.151], [6.278, 6.485, 23.048], [6.276, 2.6, 24.509], [2.868, 0.017, 18.891], [4.882, 4.393, 19.512], [9.765, 6.555, 12.439], [4.529, 5.367, 22.752], [2.777, 7.855, 24.522], [2.487, 4.565, 17.519], [5.267, 5.191, 12.554], [1.346, 6.788, 16.284], [3.751, 3.334, 13.786], [10.08, 3.815, 20.148], [3.998, 9.902, 15.468], [2.086, 9.298, 17.543], [5.282, 6.896, 15.051], [0.165, 1.415, 14.877], [6.144, 9.624, 14.343], [2.674, 7.862, 14.718], [1.203, -0.151, 15.209], [4.25, 2.031, 16.021], [2.254, 6.67, 15.201], [1.198, 2.812, 15.562], [1.16, 4.623, 16.2], [4.39, 1.487, 18.877], [0.89, 8.74, 16.129], [9.396, 2.609, 13.902], [4.602, 8.504, 14.33], [5.647, 5.794, 15.832], [8.115, 6.893, 18.896], [6.278, 5.962, 17.002], [5.543, 0.589, 15.506], [9.585, 4.322, 13.239], [5.371, 4.524, 15.43]]}, "run_times": ["melt and quench of 2 cells with the learned potential PET-MAD, 64 runs (170 atoms): 2,229 to 7,857 s each on 4 vCPUs (AMD EPYC, Intel Xeon).", "r²SCAN relaxation, 128 runs (170 atoms): 117 to 1,176 s each on 16 vCPUs (AMD EPYC, Intel Xeon).", "HSE06 single point, 4 runs (170 atoms): 427 to 1,407 s each on 16 vCPUs (AMD EPYC, Intel Xeon)."]}